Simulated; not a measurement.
{"formula": "V8W5", "space_group": "R-3m", "property": "plasma frequency and Fermi velocity", "method": {"name": "r²SCAN", "program": "The DFT code and BoltzTraP2 26.3.1", "known_error": "In our tests on 28 metals, its plasma frequencies missed the measured ones by 13% in the median and were mostly too high, most of all in the magnets Fe and FeSn, at 1.7 and 2.6 times the measured."}, "notes": ["BoltzTraP2 interpolated the bands from 3345 irreducible k-points. The sums over the Fermi surface are at 300 K, without spin–orbit coupling. The plasma frequency is Drude's, unscreened. All electrons are taken to have one mean free path λ, which isn't calculated. Correlations that make electrons heavier are left out.", "These are the figures of the magnetic order that is given, and can change much with that order.", "The remaining notes are on the crystal's structure and ground state.", "r²SCAN can give a metal moments that are too large, or that the real one lacks, and can choose the wrong order."], "structure": {"cell": {"a": 4.918, "c": 26.847}, "sites": [["V", "6c", 0, 0, 0.4574], ["V", "18h", 0.1642, 0.8358, 0.7443], ["W", "3a", 0, 0, 0], ["W", "6c", 0, 0, 0.1679], ["W", "6c", 0, 0, 0.3522]], "relaxed_in": "r²SCAN", "starting_structure": "a calculated one from the Open Quantum Materials Database"}, "values": {"plasma_frequency_eV": 2.5, "rms_fermi_velocity_1e5_m_per_s": 2.58, "resistivity_times_mean_free_path_1e-16_ohm_m2": 22.8, "lowest_plasma_frequency_eV": 2.47, "highest_plasma_frequency_eV": 2.51, "resistivity_times_mean_free_path_along_best_axis_1e-16_ohm_m2": 21.5, "resistivity_times_mean_free_path_along_worst_axis_1e-16_ohm_m2": 26.0}, "ground_state": {"method": "r²SCAN", "program": "dft", "energy_above_hull_meV_per_atom": 93, "magnetic_order": "antiferromagnetic"}, "notes_on_the_results": {"notes": ["The plasma frequency is 2.51 eV in the ab plane and 2.47 along c, with a root mean square of 2.50. On their own k-mesh, these sums have 0.52 states per eV and atom at the Fermi level.", "The resistivity times λ is 21.5 × 10⁻¹⁶ Ω m² in the ab plane and 26.0 along c, with a harmonic mean of 22.8."]}, "run_times": {"this_property": ["r²SCAN single point with band energies, 29 runs (26 atoms, 256 k-points, spin-polarised): from 1.7 min (bands at 60 k-points) to 7.2 min (bands at 279 k-points) on 16 vCPUs, summing to 1.8 h.", "BoltzTraP2, band interpolation and Boltzmann transport, 4 runs (26 atoms): from 5 s (28 bands, 60 irreducible k-points) to 15 s (28 bands, 1,217 irreducible k-points) on 4 vCPUs (Intel Xeon), summing to 31 s.", "BoltzTraP2, band interpolation and Boltzmann transport (26 atoms, 28 bands, 3,345 irreducible k-points): 35 s on 32 vCPUs (AMD EPYC).", "Together these used 30 vCPU-hours."]}}